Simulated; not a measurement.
{"title": "On amorphous SiO₂ with 1.4 free OH per nm², NbF₅ hands one F to one Si atom, while the rest of it bonds to an O atom", "sort": "barrier of a ligand's transfer to an oxide", "process": "A model of a step in thermal atomic layer etching. Materials and reagents are varied systematically, so this pair needn't be a known or workable etch.", "equation": "O* + NbF₅ → O–NbF₄* + F*", "notation": "A star marks what is bound to the surface. Each gas is the one written molecule, though some would condense or form dimers, as those of Al and Ga do strongly.", "surface": "amorphous SiO₂ with 1.4 free OH per nm². The reacting atom is one of the top Si atoms, chosen for its low coordination. It starts with 4 O as neighbours. Only paths that hand the ligand to that atom were searched.", "series": [{"series": "On oxides, NbF₅ hands one F to a metal atom, while the rest of it bonds to an O atom", "what_changes": "the surface", "here": "amorphous SiO₂ with 1.4 free OH per nm²"}, {"series": "On amorphous SiO₂ with 1.4 free OH per nm², a reagent hands one F to one Si atom, while the rest of it bonds to an O atom", "what_changes": "the reagent", "here": "NbF₅"}, {"series": "On amorphous SiO₂ with 1.4 free OH per nm², MF₅ hands one F to one Si atom, while the rest of it bonds to an O atom", "what_changes": "the central atom M", "here": "Nb"}], "method": {"slab": "The slab was cut from a glass that the learned potential PET-MAD-S 1.6 quenched from the melt, and that r²SCAN+rVV10 relaxed to zero stress. Its lower part is held, and the cut bonds there are capped with H or OH. That potential chose which silanols to condense, and annealed the top, and r²SCAN+rVV10 then chose among several forms. For this record DFT relaxed all but the 34 held atoms of the slab's 95 (Si₂₉H₈O₅₈), in a periodic cell of 12.05 by 12.04 Å at 91° (1.45 nm²) that is 27.5 Å high.", "dft": "Plane-wave PAW DFT, with a cutoff of 570 eV (around which the plane waves fade out), the Γ point alone, Gaussian smearing of 0.02 eV and a dipole correction. Each gas is one molecule in a box, at the same cutoff. Structures were converged on r²SCAN+rVV10's own forces, to 0.03 eV/Å unless a doubt says otherwise, by our optimiser, in which a learned potential only chooses the next point. Each energy is then a single point with a search for lower electronic states, magnetic ones included. The values in HSE06-D3(BJ), rev-vdW-DF2, RPBE and ωB97M-V are such single points on r²SCAN+rVV10's structures, and not those methods' own minima or saddles. RPBE has no dispersion term, so can put a state that dispersion binds, as it does a large adsorbed molecule, far too high.", "search": "Paths were searched with the potential PET-MAD (PET-MAD-S 1.6, learned from r²SCAN without spin), with D3(BJ) added. From 20 choices of reacting atoms it relaxed 224 poses with the bonds half made, tried to climb from 36 of them to saddles, and drove the bonds from 20 other starts, and found 39 paths, repeats included. The choices were of these sorts: Nb goes to a terminal O of the same Si atom; Nb goes to a bridging O of the same Si atom. 4 of the lowest paths were then tried in DFT. The record gives one that runs downhill from the gas if there is one, and otherwise the lowest, preferring those without side reactions. Each saddle has a negative curvature in DFT, and was followed down on both sides. A lower path, or another reaction altogether, may exist. Any barrier between the gas and the path's start wasn't searched for in DFT.", "zero_point_terms": "They are harmonic, from the vibrations of 13 atoms at and around the reacting bonds, with all the others held.", "warnings": "The optimiser's points go through the program's interface for dynamics, which can warn of a trajectory's energy whenever the search jumps to an unrelated structure. A real change of electronic state at a given structure shows against its single point, and is then listed as a doubt."}, "known_errors": ["This sort of step hasn't been checked against measurements on surfaces.", "A search with twice the effort and another seed led DFT to a highest saddle or a product over 0.1 eV lower in 8 of 28 repeated cases (by up to 1.19 eV), and to another sort of outcome in 3. On bare oxides alone, it found a lower one in 4 of 7. A finer k-mesh changed 14 cases' energies by 0.003 eV on average (0.4% of their mean size), and by at most 0.01.", "Molecules and crystals passed our check of the changes between like cases, against measured or tabulated enthalpies, which include the vibrations that these energies lack. r²SCAN+rVV10's mean errors, with their shares of the enthalpies' mean size, were 0.17 eV (5%) for 19 sublimations of halides, 0.10 eV (9%) for 13 gaseous dimers and adducts, 0.31 eV (33%) for 9 gas reactions that each exchange two to four F for Cl (half of it from InF₃ alone) and 0.33 eV (35%) for 4 reactions that form gaseous acetylacetonates. In the first two groups its values mostly lie above the enthalpies. On r²SCAN+rVV10's structures the four shares were 4, 8, 50 and 52% in HSE06-D3(BJ); 11, 10, 39 and 46% in rev-vdW-DF2; 43, 42, 41 and 53% in RPBE; 4, 5, 35 and 24% in ωB97M-V.", "Energies are electronic ones, extrapolated to no smearing, with no zero-point, thermal or entropy terms and no spin–orbit coupling. They hold for this slab and coverage, and the slab's size wasn't varied for this case.", "Products in which the halogen has also taken the site of one of the surface's O weren't sought, so the series leave out the few that turned up. "], "doubts": ["This is one patch of 1.5 nm² of one glass, whose sites differ from each other and from other patches'. It has strained small rings, and hollows about 5 Å deep. Its two silanols are a vicinal pair, with no hydrogen bond. One top Si is strongly flattened, and may be unusually reactive.", "The reacting Si is in a strained three-membered ring, so it's probably more reactive than most of a silica surface.", "Some of these results are doubtful; see the notes after them."], "reacting_bonds": {"site_and_mechanism": "Nb goes to a bridging O of the same Si atom", "bonds_to_form": ["F97–Si79", "Nb96–O70"], "bonds_to_break": ["Nb96–F97"], "bonds_free_to_break_or_stay": ["O70–Si79"]}, "outcome": "One saddle was found on the path.", "values": [{"quantity": "barrier", "definition": "The energy of the saddle less that of the path's start.", "eV": {"r²SCAN+rVV10": 1.14, "HSE06-D3(BJ)": 1.15, "rev-vdW-DF2": 1.11, "RPBE": 0.94, "ωB97M-V": 1.24}, "agreement": "The slab's 4 methods with dispersion span 0.13 eV, or 11% of r²SCAN+rVV10's value.", "zero_point_term_to_add_eV": {"r²SCAN+rVV10": 0.02}}, {"quantity": "saddle's energy from the gas", "definition": "The energy of the saddle less that of the reactants apart. It's negative where the saddle lies below the gas's level.", "eV": {"r²SCAN+rVV10": -0.09, "HSE06-D3(BJ)": 0.12, "rev-vdW-DF2": 0.26, "RPBE": 1.35, "ωB97M-V": 0.02}, "agreement": "The slab's 4 methods with dispersion disagree on the sign, and span 0.35 eV. RPBE, without dispersion, has the opposite sign to r²SCAN+rVV10.", "zero_point_term_to_add_eV": {"r²SCAN+rVV10": 0.08}}, {"quantity": "reverse barrier", "definition": "The energy of the saddle less that of the path's end.", "eV": {"r²SCAN+rVV10": 1.52, "HSE06-D3(BJ)": 1.63, "rev-vdW-DF2": 1.45, "RPBE": 1.39, "ωB97M-V": 1.6}, "agreement": "The slab's 4 methods with dispersion span 0.18 eV, or 12% of r²SCAN+rVV10's value.", "zero_point_term_to_add_eV": {"r²SCAN+rVV10": 0.01}}, {"quantity": "largest rise", "definition": "Each method's own largest rise from one state to a later one, between the reactants and the products, among the states that it calculated. In r²SCAN+rVV10 it's from the path's start to the saddle.", "eV": {"r²SCAN+rVV10": 1.14, "HSE06-D3(BJ)": 1.15, "rev-vdW-DF2": 1.11, "RPBE": 1.35, "ωB97M-V": 1.24}, "agreement": "The slab's 4 methods with dispersion span 0.13 eV, or 11% of r²SCAN+rVV10's value.", "zero_point_term_to_add_eV": {"r²SCAN+rVV10": 0.02}}, {"quantity": "adsorption energy", "definition": "The energy of the path's start less that of the reactants apart. It's negative where the gas binds. That state is a chemically bound adduct, with Nb96–O94 formed. Only places near the reacting sites were searched.", "eV": {"r²SCAN+rVV10": -1.23, "HSE06-D3(BJ)": -1.03, "rev-vdW-DF2": -0.85, "RPBE": 0.41, "ωB97M-V": -1.22}, "agreement": "The slab's 4 methods with dispersion agree on the sign, and span 0.38 eV, or 31% of r²SCAN+rVV10's value. RPBE, without dispersion, has the opposite sign to r²SCAN+rVV10.", "zero_point_term_to_add_eV": {"r²SCAN+rVV10": 0.06}}, {"quantity": "reaction energy", "definition": "The energy of the path's end less that of the reactants apart. It's negative where the step releases energy. The product is the minimum in which this path ends, and may not be the lowest.", "eV": {"r²SCAN+rVV10": -1.62, "HSE06-D3(BJ)": -1.51, "rev-vdW-DF2": -1.18, "RPBE": -0.04, "ωB97M-V": -1.57}, "agreement": "The slab's 4 methods with dispersion agree on the sign, and span 0.44 eV, or 27% of r²SCAN+rVV10's value. RPBE, without dispersion, has the same sign as r²SCAN+rVV10.", "zero_point_term_to_add_eV": {"r²SCAN+rVV10": 0.07}}, {"quantity": "reaction energy to the lowest product found", "definition": "The same equation's energy, to the lowest product of a separate search over sites and conformers, which a learned potential proposed and DFT relaxed. No path to that product was calculated. This case's series take this value. Its route or site: Nb goes to a bridging O of the same Si atom. In it Si79 is bonded to F99, O70, O68 and O94; O80 is bonded to Si75 and Nb96; Nb96 is bonded to F97, F100, F98, F101, O80 and O94; F99 is bonded to Si79.", "eV": {"r²SCAN+rVV10": -2.42, "HSE06-D3(BJ)": -2.36, "rev-vdW-DF2": -1.98, "RPBE": -1.14, "ωB97M-V": -2.35}, "agreement": "The slab's 4 methods with dispersion agree on the sign, and span 0.44 eV, or 18% of r²SCAN+rVV10's value. RPBE, without dispersion, has the same sign as r²SCAN+rVV10."}], "rate_constants": {"about": "log₁₀ of rates in s⁻¹ over one saddle at one site, by harmonic transition-state theory. Each takes its method's energies, and r²SCAN+rVV10's quantum vibrations of the atoms that the zero-point terms cover, with those under 50 cm⁻¹ raised to that. The spread is that of the methods with dispersion. It isn't the whole error, since tunnelling, other paths, anharmonic motion and the other atoms' entropy are left out. None is given where a barrier is too low for the theory, or from a molecule that the method binds by under 3kT. They haven't been checked against measurements, and aren't rates of growth or etching.", "tables": [{"of": "From the gas over the saddle. It's for a free site and an ideal gas at 1 Torr, and holds while adsorbed molecules mostly desorb again. None is given where they would mostly fill the site.", "rates": [{"celsius": 150, "log10_per_second": {"r²SCAN+rVV10": null, "HSE06-D3(BJ)": -3.9, "rev-vdW-DF2": -5.6, "RPBE": -18.5, "ωB97M-V": null}}, {"celsius": 250, "log10_per_second": {"r²SCAN+rVV10": -1.4, "HSE06-D3(BJ)": -3.5, "rev-vdW-DF2": -4.8, "RPBE": -15.3, "ωB97M-V": -2.5}, "spread_in_decades": 3.4}, {"celsius": 350, "log10_per_second": {"r²SCAN+rVV10": -1.4, "HSE06-D3(BJ)": -3.1, "rev-vdW-DF2": -4.2, "RPBE": -13.0, "ωB97M-V": -2.3}, "spread_in_decades": 2.8}]}, {"of": "From the path's start over the saddle. The molecule can desorb instead, so this doesn't rank gases by how readily they react.", "rates": [{"celsius": 150, "log10_per_second": {"r²SCAN+rVV10": -2.1, "HSE06-D3(BJ)": -2.3, "rev-vdW-DF2": -1.8, "RPBE": null, "ωB97M-V": -3.4}, "spread_in_decades": 1.6}, {"celsius": 250, "log10_per_second": {"r²SCAN+rVV10": 0.5, "HSE06-D3(BJ)": 0.3, "rev-vdW-DF2": 0.7, "RPBE": null, "ωB97M-V": -0.6}, "spread_in_decades": 1.3}, {"celsius": 350, "log10_per_second": {"r²SCAN+rVV10": 2.2, "HSE06-D3(BJ)": 2.1, "rev-vdW-DF2": 2.4, "RPBE": null, "ωB97M-V": 1.3}, "spread_in_decades": 1.1}]}, {"of": "Backwards from the path's end over the saddle.", "rates": [{"celsius": 150, "log10_per_second": {"r²SCAN+rVV10": -6.6, "HSE06-D3(BJ)": -7.9, "rev-vdW-DF2": -5.7, "RPBE": -5.0, "ωB97M-V": -7.5}, "spread_in_decades": 2.2}, {"celsius": 250, "log10_per_second": {"r²SCAN+rVV10": -3.1, "HSE06-D3(BJ)": -4.2, "rev-vdW-DF2": -2.4, "RPBE": -1.9, "ωB97M-V": -3.9}, "spread_in_decades": 1.8}, {"celsius": 350, "log10_per_second": {"r²SCAN+rVV10": -0.8, "HSE06-D3(BJ)": -1.7, "rev-vdW-DF2": -0.2, "RPBE": 0.2, "ωB97M-V": -1.4}, "spread_in_decades": 1.5}]}]}, "states": {"about": "All of these are r²SCAN+rVV10's, unless a key names another method. An atom's number is its place in the cell, and a bonded neighbour is any atom within about 1.3 times the sum of the covalent radii, which at a saddle can be a mere contact. Energies count from the surface before the step, with any arriving gas far away. An imaginary wavenumber is from DFT's curvature along a direction that the optimiser's model gave, so its size is a lower limit. Stiff vibrations are the harmonic ones above 1300 cm⁻¹, of the atoms around the reacting bonds alone. A slab's gap and edges are those of the whole thin slab at its k-points, surface states and underside included, so they aren't the material's own. Where a molecule has no bound empty level, its LUMO is a state of its box. The dipole is the whole cell's, and is positive where its positive end is on top.", "in_order": [{"state": "the surface before the step", "is": "a minimum", "lengths_Å": {"O70–Si79": 1.62}, "stiff_vibrations_per_cm": [3893], "bonded_neighbours_Å": {"O70": "Si79 1.62, Si72 1.64", "Si79": "O94 1.62, O70 1.62, O68 1.65, O80 1.67"}, "bader_charges_e": {"O70": -1.68, "Si79": 3.34}, "gap_eV": {"r²SCAN+rVV10": 5.78, "HSE06-D3(BJ)": 6.88}, "band_edges_from_the_vacuum_eV": {"r²SCAN+rVV10": {"highest_filled": -7.85, "lowest_empty": -2.07}, "HSE06-D3(BJ)": {"highest_filled": -8.77, "lowest_empty": -1.89}}, "dipole_e_Å": -0.31}, {"state": "the arriving gas", "is": "a molecule of NbF₅", "lengths_Å": {"Nb96–F97": 1.87}, "bonded_neighbours_Å": {"Nb96": "F100 1.84, F99 1.84, F101 1.84, F98 1.87, F97 1.87", "F97": "Nb96 1.87"}, "bader_charges_e": {"Nb96": 3.08, "F97": -0.64}, "homo_lumo_gap_eV": {"r²SCAN+rVV10": 6.54, "HSE06-D3(BJ)": 8.02}}, {"state": "the path's start", "is": "a minimum", "energy_eV": -1.23, "lengths_Å": {"F97–Si79": 4.21, "Nb96–O70": 3.77, "Nb96–F97": 1.87, "O70–Si79": 1.61}, "stiff_vibrations_per_cm": [3820], "bonded_neighbours_Å": {"O70": "Si79 1.61, Si72 1.65", "Si79": "O70 1.61, O68 1.63, O80 1.66, O94 1.68", "Nb96": "F98 1.86, F97 1.87, F99 1.87, F101 1.88, F100 1.89, O94 2.26", "F97": "Nb96 1.87"}, "bader_charges_e": {"O70": -1.66, "Si79": 3.34, "Nb96": 3.11, "F97": -0.63, "sum over the atoms from the gas": -0.12}, "gap_eV": {"r²SCAN+rVV10": 4.05, "HSE06-D3(BJ)": 5.32}, "dipole_e_Å": -0.33, "other_bonds_since_the_reactants": "O94–Nb96 formed"}, {"state": "the saddle", "is": "a saddle", "energy_eV": -0.09, "lengths_Å": {"F97–Si79": 1.69, "Nb96–O70": 2.19, "Nb96–F97": 2.47, "O70–Si79": 1.9}, "angles_deg": {"Nb96–F97–Si79": 87, "O70–Si79–F97": 78, "F97–Nb96–O70": 58, "Si79–O70–Nb96": 91}, "imaginary_wavenumber_per_cm": 85, "stiff_vibrations_per_cm": [3783], "bonded_neighbours_Å": {"O70": "Si72 1.68, Si79 1.90, Nb96 2.19", "Si79": "O68 1.67, O80 1.67, O94 1.70, O70 1.90, F97 1.69", "Nb96": "F100 1.85, F98 1.85, F101 1.85, F99 1.88, F97 2.47, O70 2.19, O94 2.25", "F97": "Si79 1.69, Nb96 2.47"}, "bader_charges_e": {"O70": -1.55, "Si79": 3.33, "Nb96": 3.04, "F97": -0.84, "sum over the atoms from the gas": -0.26}, "gap_eV": {"r²SCAN+rVV10": 3.88, "HSE06-D3(BJ)": 5.15}, "dipole_e_Å": -0.41, "other_bonds_since_the_reactants": "O94–Nb96 formed"}, {"state": "the path's end", "is": "a minimum", "energy_eV": -1.62, "lengths_Å": {"F97–Si79": 1.56, "Nb96–O70": 1.92, "Nb96–F97": 3.9, "O70–Si79": 2.9}, "stiff_vibrations_per_cm": [3782], "bonded_neighbours_Å": {"O70": "Si72 1.64, Nb96 1.92", "Si79": "F97 1.56, O80 1.62, O68 1.63, O94 1.65", "Nb96": "F98 1.84, F100 1.87, F101 1.88, F99 1.91, O70 1.92, O94 2.25", "F97": "Si79 1.56"}, "bader_charges_e": {"O70": -1.41, "Si79": 3.35, "Nb96": 3.08, "F97": -0.86, "sum over the atoms from the gas": -0.37}, "gap_eV": {"r²SCAN+rVV10": 4.08, "HSE06-D3(BJ)": 5.34}, "dipole_e_Å": -0.7, "other_bonds_since_the_reactants": "O50–Si71 and O94–Nb96 formed"}]}, "structures": {"about": "Positions in Å of the reacting groups and the atoms that hold them, with the vacuum along +z. The minima and saddles are r²SCAN+rVV10's. The slab is periodic in its plane, so two bonded atoms may be printed a cell apart.", "the path's start": "O68 11.73 6.15 13.35; O70 9.76 6.27 15.13; Si72 8.25 5.71 14.77; Si79 11.34 6.44 14.91; O80 12.15 7.80 15.40; O94 12.06 5.26 15.88; Nb96 11.55 3.06 15.96; F97 12.81 3.31 17.32; F98 11.28 1.23 16.15; F99 10.18 3.57 17.13; F100 10.61 3.81 14.51; F101 12.97 2.77 14.75", "the saddle": "O68 11.76 6.34 13.57; O70 9.97 5.41 15.07; Si72 8.34 5.53 14.69; Si79 11.48 6.56 15.20; O80 12.44 7.90 15.50; O94 12.27 5.28 15.98; Nb96 10.41 4.55 17.03; F97 10.61 6.97 16.60; F98 9.80 3.20 18.14; F99 8.79 5.36 17.49; F100 10.95 3.12 15.99; F101 11.55 5.07 18.40", "the path's end": "O68 11.80 6.25 13.56; O70 9.32 4.87 15.13; Si72 7.82 5.41 14.72; Si79 11.39 6.89 15.01; O80 12.46 7.99 15.54; O94 11.42 5.78 16.23; Nb96 9.96 4.15 16.79; F97 9.98 7.54 14.87; F98 8.80 2.84 17.37; F99 8.92 5.51 17.63; F100 11.17 3.00 15.94; F101 11.15 4.30 18.24"}, "notes_on_the_results": {"doubts": ["The potential also found a path 0.6 eV lower, after whose saddle the named product didn't form or hold. So there may be an easier way, as to a neighbouring atom."]}, "run_times": ["search for a molecule's low forms with the learned potential OrbMol-v2 (6 atoms): 16 s on 8 vCPUs (AMD EPYC).", "search for the step's paths with the learned potential PET-MAD and D3(BJ) (101 atoms): 8,808 s on 16 vCPUs (AMD EPYC).", "r²SCAN+rVV10 relaxation, with the learned potential PET-MAD choosing the steps, 7 runs (95 to 101 atoms): 70 to 186 s each on 16 vCPUs (Intel Xeon).", "r²SCAN+rVV10 single point, with a search for lower electronic states, 10 runs (95 to 101 atoms): 62 to 119 s each on 16 vCPUs (AMD EPYC, Intel Xeon).", "r²SCAN+rVV10 relaxation of a molecule in the DFT code, with the learned potential PET-MAD choosing the steps (6 atoms): 18 s on 8 vCPUs (AMD EPYC).", "r²SCAN+rVV10 single point of a molecule in the DFT code, with a search for lower electronic states (6 atoms): 21 s on 8 vCPUs (AMD EPYC).", "r²SCAN+rVV10 search for saddles and their ends in the DFT code, with the learned potential PET-MAD choosing the steps (101 atoms): 2,237 s on 16 vCPUs (Intel Xeon).", "search for the lowest product with the learned potential PET-MAD and D3(BJ) (101 atoms): 787 s on 16 vCPUs (Intel Xeon).", "rev-vdW-DF2 single point, with a search for lower electronic states, 2 runs (95 to 101 atoms): 39 to 103 s each on 16 vCPUs (AMD EPYC).", "RPBE single point, with a search for lower electronic states, 2 runs (95 to 101 atoms): 26 to 34 s each on 16 vCPUs (AMD EPYC).", "HSE06-D3(BJ) single point, with a search for lower electronic states (101 atoms): 363 s on 16 vCPUs (Intel Xeon).", "ωB97M-V single point, with a search for lower electronic states (101 atoms): 418 s on 16 vCPUs (AMD EPYC).", "rev-vdW-DF2 single point of a molecule in the DFT code, with a search for lower electronic states (6 atoms): 17 s on 8 vCPUs (AMD EPYC).", "RPBE single point of a molecule in the DFT code, with a search for lower electronic states (6 atoms): 10 s on 8 vCPUs (AMD EPYC).", "HSE06-D3(BJ) single point of a molecule in the DFT code, with a search for lower electronic states (6 atoms): 21 s on 8 vCPUs (AMD EPYC).", "ωB97M-V single point of a molecule in the DFT code, with a search for lower electronic states (6 atoms): 43 s on 8 vCPUs (AMD EPYC).", "HSE06-D3(BJ) single point, with a search for lower electronic states (95 atoms): 13 s on one H200.", "ωB97M-V single point, with a search for lower electronic states (95 atoms): 26 s on one H200.", "rev-vdW-DF2 single points on 3 structures in the DFT code, with a search for lower electronic states (101 atoms): 237 s on 16 vCPUs (Intel Xeon).", "RPBE single points on 3 structures in the DFT code, with a search for lower electronic states (101 atoms): 239 s on 16 vCPUs (Intel Xeon).", "HSE06-D3(BJ) single points on 3 structures in the DFT code, with a search for lower electronic states (101 atoms): 463 s on 16 vCPUs (AMD EPYC).", "ωB97M-V single points on 3 structures in the DFT code, with a search for lower electronic states (101 atoms): 1,766 s on 16 vCPUs (AMD EPYC).", "r²SCAN+rVV10 force constants by finite differences in the DFT code, 4 runs (95 to 101 atoms): 494 to 1,712 s each on 16 vCPUs (AMD EPYC, Intel Xeon).", "r²SCAN+rVV10 force constants by finite differences in the DFT code (6 atoms): 108 s on 8 vCPUs (AMD EPYC)."]}